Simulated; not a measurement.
{"formula": "NiPd5Au6", "space_group": "Immm", "property": "relaxed structure and formation energy", "method": {"name": "r²SCAN", "program": "our DFT code", "known_error": "On magnetic metals in our tests, it missed measured formation enthalpies by 0.08 eV per atom and volumes by 2% on average. Its competing phases and elements may have used any of our builds. Put on one zero, their energies agreed within 0.13 meV per atom in nine of ten, but about one magnetic run in fifty ended in another state."}, "notes": ["A learned potential took the relaxation's first steps, and DFT finished it. No distortion of lower symmetry was looked for, except any that an order of spins or orbitals brings, so the crystal may be unstable against one.", "The values with spin–orbit coupling rest on a further run, with no atom moved and the spins started along c. All the others leave it out. In our tests on six compounds, our DFT code and VASP differed by 0.01 eV per atom on average in the coupling's effect on the formation energy.", "The hull is built from a list of measured and predicted phases of these elements, in the same method. Most of those were relaxed by a learned potential and then loosely by DFT, which in a few left the potential's cell as it was.", "In our tests the cohesive energies of 22 transition metals missed by 0.4 eV per atom on average, and a compound carries its elements' errors in proportion.", "The states at the Fermi level are averaged over about 0.1 eV.", "A label such as Pd1 counts that element's sites, in the structure's order.", "The formation energy is relative to ferromagnetic fcc Ni, fcc Pd (ferromagnetic in r²SCAN, unlike the real metal; the moments lower that metal by about 10 meV per Pd atom) and fcc Au.", "Our list of phases has no other structure of this formula, so none was compared.", "r²SCAN can give a metal moments that are too large, or that the real one lacks, and can choose the wrong order."], "caution": "Some of these results are doubtful; see the notes after them.", "values": {"formation_energy_eV_per_atom": -0.058, "energy_above_hull_meV_per_atom": 42, "cohesive_energy_eV_per_atom": 3.87, "band_gap_eV": 0.0, "states_at_fermi_level_per_eV_per_atom": 0.48, "unenhanced_sommerfeld_coefficient_mJ_per_K2_per_mol_of_atoms": 1.13, "density_g_per_cm3": 15.41, "volume_Å3_per_atom": 15.91, "magnetic_order": "antiferromagnetic", "kind_of_order_is_decided_in_this_method": true, "net_moment_μB_per_formula_unit": 0.0, "formation_energy_with_spin_orbit_eV_per_atom": -0.07, "band_gap_with_spin_orbit_eV": 0.0, "states_at_fermi_level_with_spin_orbit_per_eV_per_atom": 0.5, "dimensions_of_bonding": 3, "is_polar": false, "nearest_neighbours_Å": {"Pd–Au": 2.76, "Ni–Au": 2.79}, "neighbours": {"Ni": "8 Au (4 at 2.79 and 4 at 2.80 Å) and 4 Pd at 2.80 Å [cuboctahedron]", "Pd1": "8 Au (4 at 2.82 and 4 at 2.83 Å) and 4 Pd at 2.84 Å [cuboctahedron]", "Pd2": "8 Au (6 at 2.82 and 2 at 2.84 Å) and 4 Pd (2 at 2.84 and 2 at 2.88 Å) [cuboctahedron]", "Pd3": "8 Au (2 at 2.76, 4 at 2.80 and 2 at 2.88 Å), 2 Ni at 2.80 Å and 2 Pd at 2.88 Å [cuboctahedron]", "Au1": "6 Pd (2 at 2.76, 2 at 2.83 and 2 at 2.84 Å), 2 Ni at 2.79 Å and 4 Au at 2.83 Å [cuboctahedron]", "Au2": "7 Pd (2 at 2.80, 4 at 2.82 and 1 at 2.88 Å), 1 Ni at 2.80 Å and 4 Au (2 at 2.83 and 2 at 2.86 Å) [cuboctahedron]"}, "lowest_mixture_of_other_formulas": [{"formula": "PdAu", "space_group": "I4_1/amd", "share_of_atoms": 0.611, "formation_energy_eV_per_atom": -0.111, "structure_is_from": "our own calculations"}, {"formula": "Pd4Au7", "space_group": "P-1", "share_of_atoms": 0.306, "formation_energy_eV_per_atom": -0.107, "structure_is_by_analogy": true}, {"formula": "Ni", "share_of_atoms": 0.083}], "energy_above_that_mixture_meV_per_atom": 42}, "structure": {"cell": {"a": 4.001, "b": 7.896, "c": 12.089}, "sites": [["Ni", "2a", 0, 0, 0], ["Pd", "2d", 0.5, 0, 0.5], ["Pd", "4i", 0, 0, 0.3327], ["Pd", "4j", 0.5, 0, 0.1617], ["Au", "4h", 0, 0.253, 0.5], ["Au", "8l", 0, 0.2486, 0.1657]], "relaxed_in": "r²SCAN", "before_relaxation": {"source": "a calculated one from the Alexandria database", "space_group": "Immm", "cell": {"a": 4.045, "b": 8.051, "c": 12.1}, "sites": [["Ni", "2a", 0, 0, 0], ["Pd", "2d", 0.5, 0, 0.5], ["Pd", "4i", 0, 0, 0.3339], ["Pd", "4j", 0.5, 0, 0.1637], ["Au", "4h", 0, 0.2553, 0.5], ["Au", "8l", 0, 0.247, 0.1654]]}}, "notes_on_the_results": {"notes": ["In its magnetic order, a distortion shifts atoms by up to 0.01 Å, which is averaged out in the structure that is given."]}, "run_times": {"relaxation_and_ground_state": ["The learned potential PET-OMat, first guess at the structure, which DFT may not use (12 atoms): 14 s on 4 vCPUs (Intel Xeon).", "Our DFT code, r²SCAN single point, 2 runs (12 atoms): 31 s (48 k-points, spin-polarised) and 36 s (288 k-points, light settings) on 4 vCPUs (Intel Xeon).", "Our DFT code, r²SCAN single point, 9 runs (spin-polarised): from 13 s (12 atoms, 288 k-points, light settings) to 2.8 min (24 atoms, 192 k-points, light settings) on 16 vCPUs, summing to 9.6 min.", "Our DFT code, r²SCAN relaxation, 4 runs (spin-polarised): from 28 s (12 atoms, 189 k-points, 5 steps) to 2.5 min (24 atoms, 288 k-points, 4 steps) on 16 vCPUs (AMD EPYC), summing to 6.1 min.", "Our DFT code, r²SCAN single point with band energies (24 atoms, 288 k-points, bands at 188 k-points, spin-polarised): 3.4 min on 16 vCPUs (AMD EPYC).", "Our DFT code, r²SCAN single point with density of states (24 atoms, 45 k-points, 360-point k-mesh for the density of states, spin-polarised): 66 s on 16 vCPUs (AMD EPYC).", "Our DFT code, r²SCAN+SOC single point with density of states (24 atoms, 45 k-points, 360-point k-mesh for the density of states): 3.2 min on 16 vCPUs (AMD EPYC).", "Together these used 6.3 vCPU-hours."]}}